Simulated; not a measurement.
{"formula": "RaEu2F8", "space_group": "C2/m", "property": "magnetic ground state among collinear orders", "method": {"name": "r²SCAN", "program": "dft", "known_error": "On compounds whose moments are Eu's in our tests, it told rightly whether a magnet has a net moment or is an antiferromagnet in 40 of 65, gave a net moment to 25 of the 51 antiferromagnets, and gave moments to all 6 that have no magnetic order."}, "notes": ["The moments are spins alone, and a site's is that within a sphere whose radius is about 0.4 of its atom's shortest bond.", "The values with spin–orbit coupling rest on a further run, with no atom moved and the spins started along c. All the others leave it out.", "Nearly all the compounds of Ra from which the hull is built are copies of like elements' compounds, so a missing competing phase is likelier than usual.", "r²SCAN puts Eu's filled 4f levels too high, which narrows the gap of a compound of divalent Eu or closes it, and its volume can be 5% too small. It also binds trivalent Eu too weakly, by about 0.6 eV for each Eu atom beyond its usual error, in our test against measurement.", "Beside the open 4f shell of trivalent Ce, Eu or Yb, the gap in r²SCAN usually opens at the 4f levels, and was 4 to 8 times too narrow in our tests on five oxides."], "caution": "Some of these results are doubtful; see the notes after them.", "values": {"magnetic_order": "antiferromagnetic", "kind_of_order_is_decided_in_this_method": false, "net_moment_μB_per_formula_unit": 0.0, "site_moments_μB": {"Eu": [5.9, -5.9]}, "with_spin_orbit": {"sizes_of_spin_moments_μB": {"Eu": 5.87}}, "without_it_on_the_same_k_points": {"sizes_of_spin_moments_μB": {"Eu": 5.9}}, "list_of_orders": [{"order": "the ground state's order (spins opposed in all of the Eu–Eu pairs at 3.79 Å, all at 3.92 Å and none at 4.38 Å)", "energy_meV_per_magnetic_atom": -0.3}, {"order": "spins opposed in all of the Eu–Eu pairs at 3.79 Å, half at 3.92 Å and none at 4.38 Å", "energy_meV_per_magnetic_atom": -0.2}, {"order": "spins opposed in all of the Eu–Eu pairs at 3.79 Å, none at 3.92 Å and none at 4.38 Å", "energy_meV_per_magnetic_atom": -0.2}, {"order": "spins opposed in none of the Eu–Eu pairs at 3.79 Å, all at 3.92 Å and none at 4.38 Å", "energy_meV_per_magnetic_atom": -0.2}, {"order": "parallel spins", "energy_meV_per_magnetic_atom": 0}, {"order": "spins opposed in all of the Eu–Eu pairs at 3.79 Å, all at 3.92 Å and all at 4.38 Å", "energy_meV_per_magnetic_atom": 0.3}]}, "structure": {"cell": {"a": 7.136, "b": 10.8, "c": 4.38, "beta": 99.27}, "sites": [["Ra", "2a", 0, 0, 0], ["Eu", "4h", 0, 0.3247, 0.5], ["F", "4g", 0, 0.261, 0], ["F", "4i", 0.3901, 0, 0.2265], ["F", "8j", 0.1864, 0.141, 0.5636]], "relaxed_in": "r²SCAN", "starting_structure": "a guess, made by putting other elements into another crystal's structure, with its cell estimated from like compounds, by learned potentials and a fit to DFT's volumes"}, "ground_state": {"method": "r²SCAN", "program": "dft", "energy_above_hull_meV_per_atom": 0}, "notes_on_the_results": {"notes": ["By their coarse meshes of k-points, the list's energies can be several meV off.", "The lowest orders that were compared lie within 1 meV per magnetic atom of each other, so in this method the crystal would order only below about 10 K, if at all, unless other pairs of spins couple more strongly.", "Its Eu has a moment of about 6 μB, which marks it as trivalent, or nearly so. The real trivalent ion has no moment in its ground state, since its orbital moment, which is left out here, cancels its spin. r²SCAN also puts its one empty majority-spin 4f level at or just above the Fermi level, which closes any real gap or makes it far too narrow.", "The magnetic order is undecided, since the lowest states are too close to rank with confidence. One of them has a net moment of 12.0 μB per formula unit, and the values are for another. Spins are opposed in all of the Eu–Eu pairs at 3.79 Å and in all at 3.92 Å. The spins form alternating (110) layers, 2.1 to 3.8 Å apart. The pairs that F bridges at over 140° are Eu–F–Eu at 4.38 Å (145°), all parallel.", "This is the lowest state found from 12 collinear starts. The list's distances and energies, per Eu, are from rougher runs with fewer k-points, on the structure relaxed from parallel spins. With the full k-points, and relaxed only where that promised a gain, this state lies 0.3 meV per Eu below parallel spins. Relaxing this order promised next to no gain, so its structure is the one to which the parallel start relaxed. The gap depends on the order: in r²SCAN and on the same k-points, another state, with a net moment of 12.0 μB per formula unit, has a gap that is 0.07 eV narrower. The list leaves out further states, from 0.0 up."]}}